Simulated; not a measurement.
{"formula": "Sr6TeS4", "space_group": "Cmcm", "property": "electric field gradients and quadrupole couplings", "method": {"name": "r²SCAN+rVV10", "program": "dft", "known_error": "In our tests on 74 crystals, none a known magnet or with a U, 83 quadrupole couplings lay typically 10% from the measured ones, but small ones can be far off, and in four salts with nearly degenerate d orbitals Fe's Mössbauer splittings were mostly 1.6 to 3 times too large."}, "notes": ["The gradients are for atoms at rest. Vzz is the tensor's principal value of largest size. A coupling is the size of eQVzz/h, for the isotope's tabulated quadrupole moment Q (Stone, IAEA, INDC(NDS)-0833, 2021). A site's number counts its element's sites in the structure's order.", "Spin–orbit coupling is left out, which can move the gradients at and beside Te. In our tests it moved some heavy elements' by next to nothing, and Bi's in Bi₂Se₃ by over half.", "The remaining notes are on the crystal's structure and ground state.", "r²SCAN+rVV10 can give a metal moments that are too large, or that the real one lacks, and can choose the wrong order."], "caution": "Some of these results are doubtful; see the notes after them.", "values": {"sites": {"Sr1": {"Vzz_1e21_V_per_m2": -1.91, "asymmetry": 0.26, "isotope": "87Sr", "quadrupole_coupling_size_MHz": 14.1, "highest_NQR_line_MHz": 2.33}, "Sr2": {"Vzz_1e21_V_per_m2": 3.0, "asymmetry": 0.44, "isotope": "87Sr", "quadrupole_coupling_size_MHz": 22.1, "highest_NQR_line_MHz": 3.63}, "Sr3": {"Vzz_1e21_V_per_m2": 6.02, "asymmetry": 0.14, "isotope": "87Sr", "quadrupole_coupling_size_MHz": 44.4, "highest_NQR_line_MHz": 7.38}, "Sr4": {"Vzz_1e21_V_per_m2": -1.92, "asymmetry": 0.09, "isotope": "87Sr", "quadrupole_coupling_size_MHz": 14.2, "highest_NQR_line_MHz": 2.36}, "Te": {"Vzz_1e21_V_per_m2": -11.1, "asymmetry": 0.94}, "S1": {"Vzz_1e21_V_per_m2": -1.02, "asymmetry": 0.39, "Vzz_axis": "at 24° to its shortest bond (to Sr)", "isotope": "33S", "quadrupole_coupling_size_MHz": 1.71, "highest_NQR_line_MHz": 0.875}, "S2": {"Vzz_1e21_V_per_m2": -0.59, "asymmetry": 0.07, "Vzz_axis": "at 44° to its shortest bond (to Sr)", "isotope": "33S", "quadrupole_coupling_size_MHz": 0.993, "highest_NQR_line_MHz": 0.497}}}, "structure": {"cell": {"a": 4.315, "b": 14.146, "c": 21.796}, "sites": [["Sr", "4a", 0, 0, 0], ["Sr", "4c", 0, 0.1616, 0.25], ["Sr", "8f", 0, 0.2724, 0.5805], ["Sr", "8f", 0, 0.4634, 0.1598], ["Te", "4c", 0, 0.8397, 0.25], ["S", "8f", 0, 0.0951, 0.1222], ["S", "8f", 0, 0.3632, 0.0426]], "relaxed_in": "r²SCAN+rVV10", "starting_structure": "a calculated one from the Alexandria database"}, "ground_state": {"method": "r²SCAN+rVV10", "program": "dft", "energy_above_hull_meV_per_atom": 88, "magnetic_order": "ferromagnetic", "kind_of_order_is_decided_in_this_method": false}, "notes_on_the_results": {"notes": ["The run for the nuclei lost most of the crystal's weak moments, so its values aren't those of the magnetic state.", "By Löwdin's projections, S1's p orbital along the axis of Vzz holds 1.61 electrons, and the two across it 1.60 each on average; S2's p orbital along the axis of Vzz holds 1.61 electrons, and the two across it 1.60 each on average. These counts move charge from anions to cations, so they compare only between sites with like neighbours, and to about 0.03 electron. In our tests an imbalance of under 0.2 electron followed the gradient poorly.", "At Sr1, Sr2, Sr3, Sr4 and Te, a coarser mesh of k-points may change the gradient by up to a quarter, or by 0.04 × 10²¹ V/m² where it is small.", "Where the asymmetry is near 1, Vzz's sign and axis say little.", "The remaining notes are on the crystal's structure and ground state.", "The magnetic order is undecided, since a rougher run with opposed spins, which are slight within the atomic spheres, ended near or below parallel spins and wasn't followed up."]}, "run_times": {"this_property": ["r²SCAN+rVV10 single point with electric field gradients, 2 runs (22 atoms, spin-polarised): 2.9 min (160 k-points) and 10 min (300 k-points) on 16 vCPUs (Intel Xeon).", "r²SCAN+rVV10 single point, 2 runs (22 atoms, 160 k-points, spin-polarised): 3.5 to 3.9 min each on 16 vCPUs.", "Together these used 5.5 vCPU-hours."]}}